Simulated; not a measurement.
{"formula": "Gd3Cu2CmO8", "space_group": "P4mm", "property": "relaxed structure and formation energy", "method": {"name": "r²SCAN", "program": "dft", "known_error": "On compounds of Pa to Cm in our tests, with or without rVV10, it missed over 50 measured formation enthalpies by 0.07 to 0.08 eV per atom and 147 volumes by 2.2% on average."}, "notes": ["DFT took every step of the relaxation. No distortion of lower symmetry was looked for, except any that an order of spins or orbitals brings, so the crystal may be unstable against one.", "The values with spin–orbit coupling rest on a further run, with no atom moved and the spins started along c. All the others leave it out. With Pa to Cm we haven't tested the coupling's effect on the formation energy against measurement, and it can differ much between functionals and between programs.", "The hull is built from a list of measured and predicted phases of these elements, in the same method. Most of those were relaxed by a learned potential and then loosely by DFT, which in a few left the potential's cell as it was.", "In our tests the cohesive energies of 22 transition metals missed by 0.4 eV per atom on average, and a compound carries its elements' errors in proportion.", "In our tests the cohesive energies of Th to Cm missed by up to 1 eV per atom.", "The density takes Cm's mass number as 247.", "The states at the Fermi level are averaged over about 0.1 eV.", "A label such as Gd1 counts that element's sites, in the structure's order.", "Our list of phases has no other structure of this formula, so none was compared.", "Nearly all the compounds of Cm from which the hull is built are copies of like elements' compounds, so a missing competing phase is likelier than usual.", "r²SCAN binds monovalent Cu in oxides too weakly against divalent Cu and the metal, by about 0.1 eV for each Cu atom in our test against measurement. So it makes Cu₂O unstable against CuO and Cu, though the real one is stable.", "Curium has no stable isotope, so this crystal is radioactive.", "Without a U, r²SCAN can turn an insulating oxide or halide with moments into a metal.", "r²SCAN can give a metal moments that are too large, or that the real one lacks, and can choose the wrong order."], "values": {"formation_energy_eV_per_atom": -2.839, "energy_above_hull_meV_per_atom": 3, "cohesive_energy_eV_per_atom": 6.15, "band_gap_eV": 0.0, "states_at_fermi_level_per_eV_per_atom": 0.12, "unenhanced_sommerfeld_coefficient_mJ_per_K2_per_mol_of_atoms": 0.27, "density_g_per_cm3": 8.96, "volume_Å3_per_atom": 12.89, "magnetic_order": "antiferromagnetic", "kind_of_order_is_decided_in_this_method": true, "net_moment_μB_per_formula_unit": 0.0, "formation_energy_with_spin_orbit_eV_per_atom": -2.835, "band_gap_with_spin_orbit_eV": 0.0, "states_at_fermi_level_with_spin_orbit_per_eV_per_atom": 0.26, "dimensions_of_bonding": 3, "is_polar": true, "nearest_neighbours_Å": {"Cu–O": 1.94, "Gd–O": 2.27, "Cm–O": 2.3}, "neighbours": {"Gd1, Gd2 and Gd3": "8 O (4 at 2.27 to 2.28 and 4 at 2.62 to 2.64 Å) [GdO₈ cube]", "Cu1 and Cu2": "4 O at 1.94 Å [CuO₄ square]", "Cm": "8 O (4 at 2.30 and 4 at 2.66 Å) [CmO₈ cube]", "O1": "2 Cu at 1.94 Å (180° apart) and 4 Gd (2 at 2.62 and 2 at 2.64 Å)", "O2": "4 Gd (2 at 2.27 and 2 at 2.28 Å)", "O3": "2 Cu at 1.94 Å (180° apart), 2 Gd at 2.63 Å and 2 Cm at 2.66 Å", "O4": "2 Gd at 2.28 Å and 2 Cm at 2.30 Å"}, "shortest_distances_of_other_pairs_Å": {"Gd–Cu": 3.27, "Cu–Cm": 3.29, "Gd–Gd": 3.55, "Gd–Cm": 3.59, "Cu–Cu": 3.89, "Cm–Cm": 3.89}, "lowest_mixture_of_other_formulas": [{"formula": "Gd2O3", "space_group": "Ia-3", "share_of_atoms": 0.536, "formation_energy_eV_per_atom": -3.722, "structure_is_from": "the Materials Project"}, {"formula": "CuCm2O4", "space_group": "I4/mmm", "share_of_atoms": 0.25, "formation_energy_eV_per_atom": -2.732, "structure_is_by_analogy": true}, {"formula": "CuO", "space_group": "C2/c", "share_of_atoms": 0.214, "formation_energy_eV_per_atom": -0.771, "structure_is_from": "the Materials Project"}], "energy_above_that_mixture_meV_per_atom": 3}, "structure": {"cell": {"a": 3.89, "c": 11.928}, "sites": [["Gd", "1a", 0, 0, 0], ["Gd", "1a", 0, 0, 0.2973], ["Gd", "1b", 0.5, 0.5, 0.4955], ["Cu", "1a", 0, 0, 0.6442], ["Cu", "1b", 0.5, 0.5, 0.1478], ["Cm", "1b", 0.5, 0.5, 0.7963], ["O", "2c", 0.5, 0, 0.1474], ["O", "2c", 0.5, 0, 0.3961], ["O", "2c", 0.5, 0, 0.6438], ["O", "2c", 0.5, 0, 0.8997]], "relaxed_in": "r²SCAN", "before_relaxation": {"source": "a guess, made by putting other elements into another crystal's structure, with its cell estimated from like compounds, by learned potentials and a fit to DFT's volumes", "space_group": "P4mm", "cell": {"a": 3.915, "c": 12.077}, "sites": [["Gd", "1a", 0, 0, 0], ["Gd", "1a", 0, 0, 0.2983], ["Gd", "1b", 0.5, 0.5, 0.4954], ["Cu", "1a", 0, 0, 0.6435], ["Cu", "1b", 0.5, 0.5, 0.1495], ["Cm", "1b", 0.5, 0.5, 0.7977], ["O", "2c", 0.5, 0, 0.1498], ["O", "2c", 0.5, 0, 0.397], ["O", "2c", 0.5, 0, 0.6446], ["O", "2c", 0.5, 0, 0.9025]]}}, "notes_on_the_results": {"notes": ["Through its 8 O, Gd1 shares a face with 1 Gd, edges with 4 Gd, 4 Cu and 4 Cm, and corners with 4 Gd. Through its 8 O, Gd2 shares a face with 1 Gd, edges with 8 Gd and 4 Cu, and corners with 4 Gd. Through its 8 O, Gd3 shares a face with 1 Cm, edges with 8 Gd and 4 Cu, and corners with 4 Cm. Through its 4 O, Cu1 shares edges with 4 Gd and 4 Cm, and corners with 4 Cu (Cu–O–Cu 180°). Through its 4 O, Cu2 shares edges with 8 Gd, and corners with 4 Cu (Cu–O–Cu 180°). Through its 8 O, Cm shares a face with 1 Gd, edges with 4 Gd, 4 Cu and 4 Cm, and corners with 4 Gd.", "The formation energy is relative to ferromagnetic hcp Gd, fcc Cu, antiferromagnetic distorted double hcp Cm and O₂ molecules.", "The relaxed crystal is itself among the listed phases, one built by analogy with a form of La₃NdCu₂O₈.", "Its Fermi level lies about 2.1 eV below a gap of about 0.5 eV, with 4 holes between them for every 28 atoms."]}, "run_times": {"relaxation_and_ground_state": ["r²SCAN single point, 19 runs (14 atoms, spin-polarised): from 1.8 min (50 k-points) to 4.5 min (144 k-points, light settings) on 4 vCPUs (Intel Xeon), summing to 57 min.", "r²SCAN single point, 27 runs (spin-polarised): from 68 s to 4.3 min (both of those: 28 atoms, 72 k-points, light settings) on 16 vCPUs, summing to 56 min.", "r²SCAN single point, 2 runs (28 atoms, 243 k-points, spin-polarised): 12 to 21 min each on 32 vCPUs (Intel Xeon).", "r²SCAN relaxation, 5 runs (spin-polarised): from 4.5 min (14 atoms, 196 k-points, 8 steps) to 32 min (28 atoms, 243 k-points, 5 steps) on 16 vCPUs, summing to 68 min.", "r²SCAN single point with band energies (28 atoms, 243 k-points, bands at 110 k-points, spin-polarised): 12 min on 16 vCPUs (Intel Xeon).", "r²SCAN single point with density of states (28 atoms, 64 k-points, 512-point k-mesh for the density of states, spin-polarised): 8.2 min on 16 vCPUs (Intel Xeon).", "r²SCAN+SOC single point with density of states (28 atoms, 64 k-points, 512-point k-mesh for the density of states): 13 min on 16 vCPUs (AMD EPYC).", "Together these used 64 vCPU-hours."]}}